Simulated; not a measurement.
{"formula": "Fe2SnCl8", "space_group": "C2/m", "property": "band gap", "method": {"name": "HSE06, without phonons or spin–orbit coupling, but for the values that name the coupling", "program": "dft", "known_error": "In our tests on 44 magnetic insulators of 3d metals, HSE06 missed the measured gap, mostly an edge of absorption, by 0.7 eV on average, and was usually too wide."}, "notes": ["That is with the moments along c, and is only an estimate, since a magnet's band edges may be other states in the two methods.", "Coordinates of k are in the reciprocal axes of the conventional cell.", "The remaining notes are on the crystal's structure and ground state.", "A non-collinear magnetic order, of which none was calculated, may be lower.", "r²SCAN+U+rVV10 can choose the wrong magnetic order, or give one to a crystal that really has none."], "caution": "The crystal's structure or ground state is in some doubt; see the notes after the results.", "structure": {"cell": {"a": 12.748, "b": 7.377, "c": 6.671, "beta": 101.9}, "sites": [["Fe", "4i", 0.1995, 0, 0.666], ["Sn", "2a", 0, 0, 0], ["Cl", "4i", 0.1771, 0, 0.3249], ["Cl", "4i", 0.3708, 0, 0.781], ["Cl", "8j", 0.1115, 0.2301, 0.7736]], "relaxed_in": "r²SCAN+U+rVV10 (U = 2.5 eV on Fe)", "starting_structure": "a calculated one from the Alexandria database"}, "values": {"band_gap_eV": 2.45, "gap_type": "direct", "valence_top_at": "zone-boundary point k = (1, 0, 0)", "conduction_bottom_at": "zone-boundary point k = (1, 0, 0)", "least_direct_gap_eV": 2.45, "band_gap_with_spin_orbit_eV": 2.44, "sizes_of_the_largest_moments_within_atomic_spheres_μB": {"Fe": 3.89, "Cl": 0.18}}, "ground_state": {"method": "r²SCAN+U+rVV10", "program": "dft", "energy_above_hull_meV_per_atom": 145, "band_gap_eV": 1.74, "band_gap_with_spin_orbit_eV": 1.74, "magnetic_order": "antiferromagnetic"}, "notes_on_the_results": {"notes": ["The gap with spin–orbit coupling is HSE06's, less the 0.01 eV that the coupling takes from the gap in r²SCAN+U+rVV10 on this structure.", "The remaining notes are on the crystal's structure and ground state.", "The crystal's relaxation moved far from the starting structure."]}, "run_times": {"this_property": ["HSE06 single point with band energies (11 atoms, 3×3×3 k-mesh, bands at 5 k-points, spin-polarised): 41 s on 16 vCPUs (Intel Xeon)."]}}